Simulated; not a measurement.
{"formula": "Ag6CoF12", "space_group": "P-1", "property": "electric field gradients and quadrupole couplings", "method": {"name": "r²SCAN+U (U = 2.3 eV on Co)", "program": "dft", "known_error": "In our tests on 74 crystals, none a known magnet or with a U, 83 quadrupole couplings lay typically 10% from the measured ones, but small ones can be far off, and in four salts with nearly degenerate d orbitals Fe's Mössbauer splittings were mostly 1.6 to 3 times too large."}, "notes": ["The gradients are for atoms at rest. Vzz is the tensor's principal value of largest size. A coupling is the size of eQVzz/h, for the isotope's tabulated quadrupole moment Q (Stone, IAEA, INDC(NDS)-0833, 2021). A site's number counts its element's sites in the structure's order.", "The gradients are those of the magnetic state, whose order, uneven filling of the orbitals or slight distortion can give a site a gradient or an asymmetry that the structure's symmetry forbids. Where it makes a site's atoms differ, the largest is given. An NQR line leaves out the hyperfine field of that order, which would split it.", "The remaining notes are on the crystal's structure and ground state.", "r²SCAN+U can choose the wrong magnetic order, or give one to a crystal that really has none.", "With a U, an order of the d orbitals can distort a crystal far more than it really does."], "caution": "Some of these results are doubtful; see the notes after them.", "structure": {"cell": {"a": 6.581, "b": 6.588, "c": 6.616, "alpha": 99.61, "beta": 100.1, "gamma": 100.07}, "sites": [["Ag", "2i", 0.1427, 0.2931, 0.5889], ["Ag", "2i", 0.2974, 0.5998, 0.1397], ["Ag", "2i", 0.4003, 0.8582, 0.7046], ["Co", "1a", 0, 0, 0], ["F", "2i", 0.0184, 0.9334, 0.7054], ["F", "2i", 0.0672, 0.2847, 0.9856], ["F", "2i", 0.1626, 0.627, 0.4223], ["F", "2i", 0.2949, 0.9809, 0.0679], ["F", "2i", 0.3686, 0.5664, 0.8195], ["F", "2i", 0.4196, 0.164, 0.6125]], "relaxed_in": "r²SCAN+U (U = 2.3 eV on Co)", "starting_structure": "a calculated one from the Alexandria database"}, "values": {"sites": {"Ag1": {"Vzz_1e21_V_per_m2": -6.9, "asymmetry": 0.69}, "Ag2": {"Vzz_1e21_V_per_m2": 2.88, "asymmetry": 0.08}, "Ag3": {"Vzz_1e21_V_per_m2": 6.35, "asymmetry": 0.85}, "Co": {"Vzz_1e21_V_per_m2": 18.8, "asymmetry": 0.36, "Vzz_axis": "at 18° to its shortest bond (to F)", "isotope": "59Co", "quadrupole_coupling_size_MHz": 191, "highest_NQR_line_MHz": 40.4}, "F1": {"Vzz_1e21_V_per_m2": 9.63, "asymmetry": 0.24}, "F2": {"Vzz_1e21_V_per_m2": 9.37, "asymmetry": 0.19}, "F3": {"Vzz_1e21_V_per_m2": 7.01, "asymmetry": 0.81}, "F4": {"Vzz_1e21_V_per_m2": 9.08, "asymmetry": 0.24}, "F5": {"Vzz_1e21_V_per_m2": -6.21, "asymmetry": 0.62}, "F6": {"Vzz_1e21_V_per_m2": 7.69, "asymmetry": 0.61}}}, "ground_state": {"method": "r²SCAN+U", "program": "dft", "energy_above_hull_meV_per_atom": 3, "magnetic_order": "ferrimagnetic"}, "notes_on_the_results": {"notes": ["By Löwdin's projections, Co's d orbitals hold 6.73 electrons, and dxy + dx²−y² − (dxz + dyz)/2 − dz² is +0.72, with z along the axis of Vzz. These counts move charge from anions to cations, so they compare only between sites with like neighbours, and to about 0.03 electron. A positive imbalance makes Vzz more positive, but uneven p orbitals, which aren't counted, often outweigh it.", "At Ag1, Ag2, Ag3, F1, F2, F3, F4, F5 and F6, a coarser mesh of k-points may change the gradient by up to a quarter, or by 0.04 × 10²¹ V/m² where it is small.", "Where the asymmetry is near 1, Vzz's sign and axis say little.", "The remaining notes are on the crystal's structure and ground state.", "The crystal's relaxation began in space group R-3 with 19 atoms in the primitive cell, and didn't keep that symmetry.", "The electrons with a U may settle in several states, and this is the lowest that a search found in this cell.", "The crystal comes out as a metal with its U, which suits insulators: a U favours moments, and an order of charges or orbitals that would open a gap can be missed."]}, "run_times": {"this_property": ["r²SCAN+U single point with electric field gradients, 2 runs (19 atoms, spin-polarised): 3.3 min (392 k-points) and 8.8 min (810 k-points) on 16 vCPUs (AMD EPYC).", "r²SCAN+U single point (19 atoms, 8×8×8 k-mesh, spin-polarised): 3.8 min on 16 vCPUs (AMD EPYC).", "Together these used 4.2 vCPU-hours."]}}